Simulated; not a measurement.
{"formula": "Ru2Si3", "space_group": "Pbcn", "property": "large polarons", "method": {"name": "r²SCAN, by Fröhlich's model and Feynman's solution of it, from the band masses, the Born charges and the vibrations at Γ", "program": "dft", "known_error": "In our tests on six simple semiconductors and halides, the electrons' coupling lay within 20% of the value that follows from measurements in five (listed by Devreese, arXiv:cond-mat/0004497) and was half of it in CuCl (whose measured phonon we took from memory), and holes, edges of d or f bands and compounds of Pb, Bi or Po weren't tested."}, "notes": ["Masses are in electron masses, at the polar phonons' energy from each band edge, and α is the Fröhlich coupling. The model leaves out short-range forces, which can trap a carrier whatever its α.", "The remaining notes are on the crystal's structure and ground state.", "In an intermetallic compound, boride, carbide or silicide of a transition metal, the gap in r²SCAN can be too wide as well as too narrow."], "caution": "Some of these results are doubtful; see the notes after them.", "values": {"electron_frohlich_coupling": 0.894, "electron_polaron_binding_meV": 33, "electron_polaron_mass_m_e": 1.4, "hole_frohlich_coupling": 0.409, "hole_polaron_binding_meV": 15, "hole_polaron_mass_m_e": 0.31, "mean_longitudinal_polar_phonon_meV": 37}, "structure": {"cell": {"a": 11.084, "b": 8.946, "c": 5.536}, "sites": [["Ru", "4c", 0, 0.0399, 0.25], ["Ru", "4c", 0, 0.5761, 0.25], ["Ru", "8d", 0.2456, 0.1877, 0.2372], ["Si", "8d", 0.0739, 0.2062, 0.9428], ["Si", "8d", 0.1328, 0.3972, 0.3964], ["Si", "8d", 0.1792, 0.0631, 0.5869]], "relaxed_in": "r²SCAN", "starting_structure": "a calculated one from the Materials Project"}, "ground_state": {"method": "r²SCAN", "program": "dft", "energy_above_hull_meV_per_atom": 0, "magnetic_order": "none"}, "notes_on_the_results": {"notes": ["ε∞ is 18.67 and ε₀ is 61.8, and 1/ε∞ − 1/ε₀, as a mean over directions, is 0.0370. The longitudinal polar modes that screen most lie between 16 and 63 meV. One mean stands for them only roughly.", "Electrons, at Γ: the conductivity mass is 1.1, and α uses ⟨√m⟩² = 1.4. Summed over the polar modes, α is 0.89, and with a mean phonon of 37 meV the length √(ħ/2mω) is 8.4 Å. The polaron is bound by 33.4 meV, and its mass is 1.4. With the band's anisotropy, the coupling is taken to add to the polaron's mass as α = 1.06 would in a round band. By direction and band, the masses run from about 0.59 to 3.4 or more, so one mass stands for them only roughly.", "Holes, at Γ: the conductivity mass is 0.29, and α uses ⟨√m⟩² = 0.32. Summed over the polar modes, α is 0.41, and with a mean phonon of 38 meV the length √(ħ/2mω) is 17.9 Å. The polaron is bound by 15.5 meV, and its mass is 0.31. With the band's anisotropy, the coupling is taken to add to the polaron's mass as α = 0.47 would in a round band. By direction and band, the masses run from about 0.16 to 0.49 or more, so one mass stands for them only roughly.", "With so narrow a calculated gap, ε∞ and a light band's mass can be far off, and the polarons' values with them.", "The remaining notes are on the crystal's structure and ground state.", "Learned potentials relaxed some other structures of this formula and put them higher, and DFT didn't calculate them, so one may still be lower."]}, "run_times": {"this_property": ["r²SCAN DFPT Γ-point phonons, permittivity and Born charges with their ground state (40 atoms, 90 k-points, further k-points of its own for the field's response): 9.1 min on 16 vCPUs (AMD EPYC).", "r²SCAN single point with band energies (40 atoms, 54 k-points, bands at 56 k-points): 41 s on 16 vCPUs (AMD EPYC).", "Together these used 2.6 vCPU-hours."]}}